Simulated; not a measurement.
{"series": "The ions of ZrCl2Brₙ, in the gas", "what_changes": "the number of Br ligands, n", "about": "These values are gathered from the members' own records, and the series may have further members that aren't given here. A pair of members is compared in the methods that have both. The methods disagree on it if two put it in opposite orders, each by more than any stated margin, and it's otherwise too close to tell if one is within that margin. Signs are counted likewise. A percentage is null where the mean size is within the margin. Agreement between methods doesn't show that they're right.", "quantities": [{"quantity": "the vertical ionisation energy, in eV", "methods_and_checks": ["Single points in PySCF, in a triple-zeta basis with diffuse functions (quadruple zeta for CCSD(T)), on ωB97X-D3(BJ) structures, with a shared spin–orbit shift and, unless the value is vertical, zero-point energy. A member may never have been made. The check that follows covers only the members that are marked as within it. On 24 measured vertical ionisation energies of transition metals' compounds (d⁰ and d¹⁰ halides and oxides, metallocenes and two carbonyls), ωB97M-V is off by a mean of 0.22 eV (2.3%), which passes the limit of 5% that was set beforehand, as do its trends."], "members": [{"member": "ZrCl2", "note": "It's within the check. The lowest state of ZrCl2⁺ at the neutral's structure differs from the neutral's by more than one electron's orbital, so a spectrum's first strong band may be another's.", "ωB97M-V": 7.42, "PBE0-D3(BJ)": 7.54, "r²SCAN-D4": 7.58, "B2GP-PLYP-D3(BJ)": 7.51, "CCSD(T)": 7.57}, {"member": "ZrCl2Br", "note": "It's within the check.", "ωB97M-V": 8.03, "PBE0-D3(BJ)": 7.98, "r²SCAN-D4": 7.92, "B2GP-PLYP-D3(BJ)": 7.94, "CCSD(T)": 8.0}, {"member": "ZrCl2Br2", "note": "It's within the check.", "ωB97M-V": 11.02, "PBE0-D3(BJ)": 10.69, "r²SCAN-D4": 10.51, "B2GP-PLYP-D3(BJ)": 10.91, "CCSD(T)": 11.05}], "agreement": {"margin": 0.05, "all methods": {"on_each_member's_sign": {"agree": 3, "disagree": 0}, "on_each_pair's_order": {"agree": 3, "disagree": 0}}, "PBE0-D3(BJ) against ωB97M-V": {"on_each_member's_sign": {"agree": 3, "disagree": 0}, "on_each_pair's_order": {"agree": 3, "disagree": 0}, "mean_difference": -0.0867, "mean_absolute_difference_as_percent_of_the_mean_size": 1.9, "mean_absolute_difference_in_changes_between_members_as_percent_of_their_mean_size": 12.5}, "r²SCAN-D4 against ωB97M-V": {"on_each_member's_sign": {"agree": 3, "disagree": 0}, "on_each_pair's_order": {"agree": 3, "disagree": 0}, "mean_difference": -0.153, "mean_absolute_difference_as_percent_of_the_mean_size": 2.9, "mean_absolute_difference_in_changes_between_members_as_percent_of_their_mean_size": 18.6}, "B2GP-PLYP-D3(BJ) against ωB97M-V": {"on_each_member's_sign": {"agree": 3, "disagree": 0}, "on_each_pair's_order": {"agree": 3, "disagree": 0}, "mean_difference": -0.0367, "mean_absolute_difference_as_percent_of_the_mean_size": 1.1, "mean_absolute_difference_in_changes_between_members_as_percent_of_their_mean_size": 5.6}, "CCSD(T) against ωB97M-V": {"on_each_member's_sign": {"agree": 3, "disagree": 0}, "on_each_pair's_order": {"agree": 3, "disagree": 0}, "mean_difference": 0.05, "mean_absolute_difference_as_percent_of_the_mean_size": 0.8, "mean_absolute_difference_in_changes_between_members_as_percent_of_their_mean_size": 5.0}}}, {"quantity": "the adiabatic ionisation energy, in eV", "methods_and_checks": ["Single points in PySCF, in a triple-zeta basis with diffuse functions (quadruple zeta for CCSD(T)), on ωB97X-D3(BJ) structures, with a shared spin–orbit shift and, unless the value is vertical, zero-point energy. A member may never have been made. Each ion has the lowest form that any start reached. Other isomers weren't searched for, and may lie lower. The check that follows covers only the members that are marked as within it. On 23 measured adiabatic ionisation energies of transition metals' compounds (small oxides, carbonyls, Cp compounds and three monofluorides), ωB97M-V is off by a mean of 0.22 eV (2.9%), which passes the limit of 5% that was set beforehand, as do its trends."], "members": [{"member": "ZrCl2", "ωB97M-V": 7.2, "PBE0-D3(BJ)": 7.22, "r²SCAN-D4": 7.2, "B2GP-PLYP-D3(BJ)": 7.23, "CCSD(T)": 7.26}, {"member": "ZrCl2Br", "ωB97M-V": 7.84, "PBE0-D3(BJ)": 7.75, "r²SCAN-D4": 7.71, "B2GP-PLYP-D3(BJ)": 7.75, "CCSD(T)": 7.82}, {"member": "ZrCl2Br2", "ωB97M-V": 10.45, "PBE0-D3(BJ)": 10.31, "r²SCAN-D4": 10.31, "B2GP-PLYP-D3(BJ)": 10.46, "CCSD(T)": 10.56}], "agreement": {"margin": 0.05, "all methods": {"on_each_member's_sign": {"agree": 3, "disagree": 0}, "on_each_pair's_order": {"agree": 3, "disagree": 0}}, "PBE0-D3(BJ) against ωB97M-V": {"on_each_member's_sign": {"agree": 3, "disagree": 0}, "on_each_pair's_order": {"agree": 3, "disagree": 0}, "mean_difference": -0.07, "mean_absolute_difference_as_percent_of_the_mean_size": 1.0, "mean_absolute_difference_in_changes_between_members_as_percent_of_their_mean_size": 4.9}, "r²SCAN-D4 against ωB97M-V": {"on_each_member's_sign": {"agree": 3, "disagree": 0}, "on_each_pair's_order": {"agree": 3, "disagree": 0}, "mean_difference": -0.09, "mean_absolute_difference_as_percent_of_the_mean_size": 1.1, "mean_absolute_difference_in_changes_between_members_as_percent_of_their_mean_size": 4.3}, "B2GP-PLYP-D3(BJ) against ωB97M-V": {"on_each_member's_sign": {"agree": 3, "disagree": 0}, "on_each_pair's_order": {"agree": 3, "disagree": 0}, "mean_difference": -0.0167, "mean_absolute_difference_as_percent_of_the_mean_size": 0.5, "mean_absolute_difference_in_changes_between_members_as_percent_of_their_mean_size": 3.7}, "CCSD(T) against ωB97M-V": {"on_each_member's_sign": {"agree": 3, "disagree": 0}, "on_each_pair's_order": {"agree": 3, "disagree": 0}, "mean_difference": 0.05, "mean_absolute_difference_as_percent_of_the_mean_size": 0.7, "mean_absolute_difference_in_changes_between_members_as_percent_of_their_mean_size": 4.0}}}, {"quantity": "the adiabatic electron affinity, in eV", "methods_and_checks": ["Single points in PySCF, in a triple-zeta basis with diffuse functions (quadruple zeta for CCSD(T)), on ωB97X-D3(BJ) structures, with a shared spin–orbit shift and, unless the value is vertical, zero-point energy. A member may never have been made. Each ion has the lowest form that any start reached. Other isomers weren't searched for, and may lie lower. The check that follows covers only the members that are marked as within it. On 36 measured adiabatic electron affinities of transition metals' compounds (mostly oxides and carbonyls, with only two halides), ωB97M-V is off by a mean of 0.20 eV (9.8%), which passes the limit of 12% that was set beforehand, as do its trends."], "members": [{"member": "ZrCl2", "ωB97M-V": 1.56, "PBE0-D3(BJ)": 1.27, "r²SCAN-D4": 1.33, "B2GP-PLYP-D3(BJ)": 1.47, "CCSD(T)": 1.58}, {"member": "ZrCl2Br", "note": "The methods disagree on the spin of ZrCl2Br⁻: the triplet is lower in PBE0-D3(BJ) and r²SCAN-D4, by up to 0.07 eV. The relaxed ZrCl2Br⁻ is taken as the singlet in every method. In ωB97M-V, ZrCl2Br⁻ is a mixture of spins (⟨S²⟩ is 0.33, against 0.00 for a pure singlet), and no energy is corrected for that.", "ωB97M-V": 1.46, "PBE0-D3(BJ)": 1.34, "r²SCAN-D4": 1.34, "B2GP-PLYP-D3(BJ)": 1.33, "CCSD(T)": 1.43}, {"member": "ZrCl2Br2", "ωB97M-V": 1.82, "PBE0-D3(BJ)": 1.69, "r²SCAN-D4": 1.6, "B2GP-PLYP-D3(BJ)": 1.61, "CCSD(T)": 1.68}], "agreement": {"margin": 0.05, "all methods": {"on_each_member's_sign": {"agree": 3, "disagree": 0}, "on_each_pair's_order": {"agree": 2, "disagree": 1}}, "PBE0-D3(BJ) against ωB97M-V": {"on_each_member's_sign": {"agree": 3, "disagree": 0}, "on_each_pair's_order": {"agree": 2, "disagree": 1}, "mean_difference": -0.18, "mean_absolute_difference_as_percent_of_the_mean_size": 11.2, "mean_absolute_difference_in_changes_between_members_as_percent_of_their_mean_size": 47.2}, "r²SCAN-D4 against ωB97M-V": {"on_each_member's_sign": {"agree": 3, "disagree": 0}, "on_each_pair's_order": {"agree": 2, "disagree": 0, "too_close_to_tell": 1}, "mean_difference": -0.19, "mean_absolute_difference_as_percent_of_the_mean_size": 11.8, "mean_absolute_difference_in_changes_between_members_as_percent_of_their_mean_size": 30.6}, "B2GP-PLYP-D3(BJ) against ωB97M-V": {"on_each_member's_sign": {"agree": 3, "disagree": 0}, "on_each_pair's_order": {"agree": 3, "disagree": 0}, "mean_difference": -0.143, "mean_absolute_difference_as_percent_of_the_mean_size": 8.9, "mean_absolute_difference_in_changes_between_members_as_percent_of_their_mean_size": 33.3}, "CCSD(T) against ωB97M-V": {"on_each_member's_sign": {"agree": 3, "disagree": 0}, "on_each_pair's_order": {"agree": 3, "disagree": 0}, "mean_difference": -0.05, "mean_absolute_difference_as_percent_of_the_mean_size": 3.9, "mean_absolute_difference_in_changes_between_members_as_percent_of_their_mean_size": 44.4}}}, {"quantity": "the peak of the total cross section for ionisation by electrons, in Å²", "methods_and_checks": ["The binary-encounter-Bethe (BEB) model, on PySCF's Hartree–Fock orbitals with its threshold moved to DFT's ionisation energy, or on G₀W₀'s levels from ωB97X-D3(BJ). Both have core potentials beyond Ne. On 1 measured peak cross section of a transition metal's compound, BEB on Hartree–Fock's levels is off by 0.30 Å² (2.0%), but that is too few to judge."], "members": [{"member": "ZrCl2", "BEB on Hartree–Fock's levels": 11.1, "BEB on G₀W₀'s levels": 12.5}, {"member": "ZrCl2Br", "BEB on Hartree–Fock's levels": 13.9, "BEB on G₀W₀'s levels": 15.6}, {"member": "ZrCl2Br2", "BEB on Hartree–Fock's levels": 16.7, "BEB on G₀W₀'s levels": 19.1}], "agreement": {"BEB on G₀W₀'s levels against BEB on Hartree–Fock's levels": {"on_each_member's_sign": {"agree": 3, "disagree": 0}, "on_each_pair's_order": {"agree": 3, "disagree": 0}, "mean_difference": 1.83, "mean_absolute_difference_as_percent_of_the_mean_size": 13.2, "mean_absolute_difference_in_changes_between_members_as_percent_of_their_mean_size": 17.9}}}, {"quantity": "the mean static electronic polarisability, in Å³", "methods_and_checks": ["ωB97M-V without its VV10 term, in PySCF, with all electrons in x2c-TZVPPall and diffuse functions. The polarisability is the electronic part alone, from the dipole in small static fields. The check that follows covers only the members that are marked as within it. On 16 measured polarisabilities (of hydrides, halides, three metallocenes and OsO4), ωB97M-V is off by a mean of 0.31 Å³ (3.6%), which passes the limit of 6% that was set beforehand, as do its trends."], "members": [{"member": "ZrCl2", "ωB97M-V": 13.9}, {"member": "ZrCl2Br", "ωB97M-V": 13.8}, {"member": "ZrCl2Br2", "ωB97M-V": 16.6}]}]}